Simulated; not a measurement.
{"formula": "Ti3Fe4Ge2Si2", "space_group": "Immm", "property": "magnetic ground state among collinear orders", "method": {"name": "r²SCAN", "program": "dft", "known_error": "On metals of V to Ni other than oxides and halides in our tests, it told rightly whether a magnet has a net moment or is an antiferromagnet in 82 of 96, made strong magnets' net moments 14% too large on average, and gave moments to 13 of 22 that have no magnetic order. Its competing phases and elements may have used any of our builds. Put on one zero, their energies agreed within 0.13 meV per atom in nine of ten, but about one magnetic run in fifty ended in another state."}, "notes": ["The moments are spins alone, and a site's is that within a sphere whose radius is about 0.4 of its atom's shortest bond.", "A label such as Ti1 counts that element's sites, in the structure's order.", "Moments that are too large can reverse the polarisation's sign, as they do in iron.", "r²SCAN puts the magnetic metals Cr, Fe and Co too low in energy beside many of their compounds, so one that has been made can seem unstable, most of all where that element is among its competing phases.", "In our tests r²SCAN made most magnetic metals' net moments too large, a few by over half. A weak moment can be several times too large, and even a large one may not be real."], "caution": "Some of these results are doubtful; see the notes after them.", "values": {"magnetic_order": "ferromagnetic", "kind_of_order_is_decided_in_this_method": false, "net_moment_μB_per_formula_unit": 7.6, "magnetisation_T": 0.59, "site_moments_μB": {"Ti1": 0.14, "Ti2": -0.33, "Fe": 2.15, "Si": -0.06}, "spin_polarisation_at_fermi_level_percent": -20, "list_of_orders": [{"order": "parallel spins", "energy_meV_per_magnetic_atom": 0}, {"order": "spins opposed in none of the Fe–Fe pairs at 2.61 Å, none at 2.66 Å and all at 4.51 Å", "energy_meV_per_magnetic_atom": 29}, {"order": "spins opposed in none of the Fe–Fe pairs at 2.61 Å, all at 2.66 Å and all at 4.51 Å", "energy_meV_per_magnetic_atom": 38}, {"order": "spins opposed in half of the Fe–Fe pairs at 2.61 Å, none at 2.66 Å and none at 4.51 Å", "energy_meV_per_magnetic_atom": 52}, {"order": "spins opposed in all of the Fe–Fe pairs at 2.61 Å, none at 2.66 Å and none at 4.51 Å", "energy_meV_per_magnetic_atom": 111}]}, "structure": {"cell": {"a": 3.621, "b": 6.67, "c": 12.531}, "sites": [["Ti", "2a", 0, 0, 0], ["Ti", "4j", 0.5, 0, 0.3749], ["Fe", "8l", 0, 0.3007, 0.32], ["Ge", "4h", 0, 0.1967, 0.5], ["Si", "4i", 0, 0, 0.2197]], "relaxed_in": "r²SCAN", "starting_structure": "a guess, made by putting other elements into a known structure and scaling its cell"}, "ground_state": {"method": "r²SCAN", "program": "dft", "energy_above_hull_meV_per_atom": 67}, "notes_on_the_results": {"notes": ["By their coarse meshes of k-points, the list's energies can be several meV off.", "The polarisation is averaged over about 0.1 eV, and is negative since it favours the minority spin.", "The magnetic order is undecided, since the lowest states are too close to rank with confidence. One of them has opposed spins and no net moment, and the values are for another. The opposed moments on Ti are too small to count in the order's name, and over 0.5 μB they would make it ferrimagnetic.", "This is the lowest state found from 24 collinear starts. The list's distances and energies, per Fe, are from rougher runs with fewer k-points, on the structure relaxed from parallel spins. With the two compared states relaxed and with the full k-points, the best other state (spins opposed in none of the pairs at 2.61 Å, all at 2.66 Å and all at 4.51 Å) lies 1.8 meV per Fe higher. The list leaves out further states, from +53 up.", "The best other state, which lay at +38 meV per Fe in the rougher runs, has relaxed into a structure that differs from the ground state's by a strain of up to 3.7% and shifts of up to 0.05 Å. A start with parallel spins that is relaxed from there reaches no clearly lower form."]}}